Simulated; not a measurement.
{"formula": "LiYb(CN2)2", "space_group": "Pbcn", "property": "a calculation that gave no result", "of": {"calculation": "small strains"}, "method": {"name": "small strains, for the crystal as relaxed in r²SCAN", "program": "The DFT code for the ground state"}, "notes": ["The remaining notes are on the crystal's structure and ground state.", "r²SCAN binds trivalent Yb too weakly, by about 0.6 eV for each Yb atom beyond its usual error, and divalent YbCl₂ by 0.4, in our tests against measurement. It also puts Yb's filled 4f levels too high, which narrows the gap of a compound of divalent Yb or closes it.", "Beside the open 4f shell of trivalent Ce, Eu or Yb, the gap in r²SCAN usually opens at the 4f levels, and was 4 to 8 times too narrow in our tests on five oxides.", "r²SCAN can choose the wrong magnetic order, or give one to a crystal that really has none."], "caution": "The crystal's structure or ground state is in some doubt; see the notes after the results.", "structure": {"cell": {"a": 9.807, "b": 6.863, "c": 5.988}, "sites": [["Li", "4c", 0, 0.108, 0.25], ["Yb", "4c", 0, 0.6376, 0.25], ["C", "8d", 0.2478, 0.1142, 0.5792], ["N", "8d", 0.1241, 0.1205, 0.5845], ["N", "8d", 0.1265, 0.3929, 0.0739]], "relaxed_in": "r²SCAN", "starting_structure": "a calculated one from the Materials Project"}, "ground_state": {"method": "r²SCAN", "program": "dft", "energy_above_hull_meV_per_atom": 0, "magnetic_order": "ferromagnetic", "kind_of_order_is_decided_in_this_method": false}, "notes_on_the_results": {"notes": ["A strained cell's electrons did not reach self-consistency.", "The remaining notes are on the crystal's structure and ground state.", "Learned potentials relaxed some other structures of this formula and put them higher, and DFT didn't calculate them, so one may still be lower.", "The magnetic order is undecided, since the lowest states are too close to rank with confidence.", "The gap depends on the order: in r²SCAN and on the same k-points, another state, with opposed spins and no net moment, has a gap that is 0.09 eV wider.", "A distortion to a lower symmetry shifts atoms by up to 0.07 Å, which is averaged out in the structure that is given."]}, "run_times": {"this_calculation": ["r²SCAN relaxation in a fixed cell for the elastic constants, with its SCF unconverged, 9 runs (64 atoms, 112 k-points, spin-polarised): 31 min to 2.8 h each on 16 vCPUs, summing to 11 h.", "r²SCAN relaxation in a fixed cell for the elastic constants, 4 runs (64 atoms, 112 k-points, spin-polarised): from 63 min (10 steps) to 3.0 h (9 steps) on 16 vCPUs (AMD EPYC), summing to 9.9 h.", "Together these used 334 vCPU-hours."]}}